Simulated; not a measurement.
{"formula": "Nd2CuO4", "space_group": "I4/mmm", "property": "phonon spectrum", "method": {"name": "harmonic phonons by finite displacements in r²SCAN", "program": "Our DFT code for the forces and phonopy 4.13 for the interpolation, with our own scripts for the force constants and sums", "known_error": "In our tests of r²SCAN on magnetic insulators, mostly with a U, the highest optical frequency at Γ, without any longitudinal shift, was typically 1% from the measured one and at worst 35% (17 crystals), and the entropy, which lacks the spins' part, up to 22% too low (4)."}, "notes": ["The force constants are from frozen waves at 5 distinct wavevectors, on a superlattice that is at least 7 Å across.", "Its magnetic state has less symmetry than its space group, as has any distortion that comes with it, which can split modes, and where it makes two kinds of one named point, the softer is listed.", "The LO–TO splitting is from Born charges and ε∞ found by perturbation theory in our DFT code with PBEsol+U, on the crystal as relaxed in PBEsol+U, with a U of 7 eV on Cu, so the longitudinal modes and the highest frequency are less sure than the rest.", "The optical frequencies at Γ are without the shift of the longitudinal modes.", "On a superlattice under 10 Å across the displacements may be off by 5% or more, since it has few of the long waves on which they rest.", "The sums over the modes are given whether or not the crystal survives to each temperature, and leave out anharmonicity, thermal expansion and the spins' part.", "The sums also lack the part of the 4f electrons that are held in the core.", "An instability between the calculated wavevectors could be missed, as could a weak one to a uniform strain.", "The Debye temperature is that of a Debye spectrum with the same mean frequency, and can lie far from the usual one, which rests on the sound waves.", "The dispersion's lines are in the reciprocal axes of the conventional cell, and run from Γ up to the wave that doubles the primitive cell. A point with * is interpolated, which is least sure for the lowest branches, and can make a real mode imaginary. At ζ = 0 the longitudinal modes have their shift for that direction. On a superlattice under 10 Å across, a low mode with * can be off by half or more, as one was in our test of HfVGe. The moments make some equivalent directions unlike. Each line is only one of those, and its indices don't say which.", "Wavevectors q are in the reciprocal axes of the conventional cell.", "Our tests of these vibrations against measurement had no crystal with a partly filled 4f shell in the core.", "The remaining notes are on the crystal's structure and ground state.", "Nd is calculated as trivalent, with its 4f electrons held in the core, so their moment and levels are left out. Its PAW file is pslibrary's, regenerated with an added f projector that was set by agreement with VASP.", "r²SCAN can choose the wrong magnetic order, or give one to a crystal that really has none."], "caution": "The crystal's structure or ground state is in some doubt; see the notes after the results.", "structure": {"cell": {"a": 3.949, "c": 12.267}, "sites": [["Nd", "4e", 0, 0, 0.351], ["Cu", "2a", 0, 0, 0], ["O", "4c", 0, 0.5, 0], ["O", "4d", 0, 0.5, 0.25]], "relaxed_in": "r²SCAN", "starting_structure": "a measured one from the Crystallography Open Database"}, "values": {"has_imaginary_modes": false, "highest_frequency_cm-1": 595, "optical_frequencies_at_gamma_cm-1": [123, 123, 123, 123, 135, 231, 273, 273, 292, 292, 347, 364, 364, 488, 488, 511, 513, 513], "highest_longitudinal_frequency_at_gamma_cm-1": 563, "frequencies_at_zone_boundary_cm-1": {"q = (0, 0, 1)": [54, 54, 86, 86, 122, 133, 139, 139, 176, 201, 303, 303, 356, 356, 387, 412, 487, 487, 514, 514, 567], "q = (1/2, 1/2, 0)": [84, 103, 125, 130, 153, 178, 190, 196, 253, 273, 276, 280, 319, 320, 338, 342, 354, 392, 515, 585, 594], "q = (1/2, 0, 1/2)": [99, 104, 106, 107, 144, 180, 189, 196, 232, 237, 283, 295, 323, 398, 407, 443, 448, 455, 463, 521, 532]}, "dispersion_cm-1": {"(ζ, 0, 0)": {"ζ = 0": [0, 0, 0, 123, 123, 123, 132, 135, 231, 273, 273, 292, 333, 347, 364, 410, 488, 511, 513, 513, 563], "ζ = 1/4*": [39, 75, 118, 119, 129, 150, 166, 174, 209, 260, 288, 288, 328, 357, 388, 451, 464, 476, 495, 524, 536], "ζ = 1/2*": [82, 104, 107, 124, 142, 180, 182, 203, 232, 233, 283, 301, 320, 395, 409, 445, 446, 455, 464, 522, 531], "ζ = 3/4*": [78, 84, 106, 111, 137, 152, 166, 183, 190, 206, 294, 313, 320, 383, 385, 448, 474, 484, 497, 507, 531], "ζ = 1": [54, 54, 86, 86, 122, 133, 139, 139, 176, 201, 303, 303, 356, 356, 387, 412, 487, 487, 514, 514, 567]}, "(ζ, ζ, 0)": {"ζ = 0": [0, 0, 0, 123, 123, 123, 132, 135, 231, 273, 273, 292, 333, 347, 364, 410, 488, 511, 513, 513, 563], "ζ = 1/8*": [22, 49, 98, 121, 135, 139, 149, 153, 217, 272, 276, 279, 342, 348, 369, 443, 467, 483, 493, 530, 559], "ζ = 1/4*": [48, 86, 133, 144, 160, 160, 169, 199, 210, 252, 267, 279, 324, 371, 375, 415, 431, 436, 497, 555, 557], "ζ = 3/8*": [80, 109, 141, 141, 151, 168, 182, 198, 255, 258, 261, 277, 318, 354, 360, 367, 379, 387, 514, 577, 581], "ζ = 1/2": [84, 103, 125, 130, 153, 178, 190, 196, 253, 273, 276, 280, 319, 320, 338, 342, 354, 392, 515, 585, 594]}, "(0, 0, ζ)": {"ζ = 0": [0, 0, 0, 123, 123, 123, 123, 142, 231, 273, 292, 292, 347, 364, 364, 411, 488, 488, 513, 513, 557], "ζ = 1/4*": [17, 17, 39, 114, 114, 130, 130, 142, 227, 256, 293, 293, 357, 363, 363, 412, 488, 488, 513, 513, 559], "ζ = 1/2*": [33, 33, 76, 103, 103, 135, 135, 141, 218, 221, 297, 297, 360, 360, 373, 412, 487, 487, 514, 514, 562], "ζ = 3/4*": [47, 47, 92, 92, 106, 138, 138, 138, 190, 207, 301, 301, 357, 357, 383, 412, 487, 487, 514, 514, 566], "ζ = 1": [54, 54, 86, 86, 122, 133, 139, 139, 176, 201, 303, 303, 356, 356, 387, 412, 487, 487, 514, 514, 567]}}, "density_of_states": {"bin_width_cm-1": 40, "percent_of_modes": [0, 4, 9, 13, 12, 6, 8, 5, 8, 9, 6, 6, 6, 6, 3]}, "mean_frequency_cm-1": 289, "mean_frequency_by_element_cm-1": {"Nd": 146, "Cu": 205, "O": 381}, "debye_temperature_of_the_mean_frequency_K": 554, "widest_gap_cm-1": 0, "zero_point_energy_meV_per_atom": 53.7, "vibrational_free_energy_meV_per_atom": {"50 K": 54, "100 K": 52, "200 K": 40, "298 K": 21, "600 K": -78, "1000 K": -266}, "vibrational_entropy_J_per_K_mol_atoms": {"50 K": 1.6, "100 K": 6.0, "200 K": 15.3, "298 K": 23.0, "600 K": 38.7, "1000 K": 51.1}, "isochoric_heat_capacity_J_per_K_mol_atoms": {"50 K": 3.6, "100 K": 9.6, "200 K": 17.3, "298 K": 20.8, "600 K": 23.7, "1000 K": 24.5}, "isochoric_specific_heat_at_298_K_J_per_g_K": 0.349, "mean_on_site_force_constant_N_per_m": {"Nd": 225, "Cu": 185, "O": 150}, "rms_displacement_along_one_axis_at_298_K_Å": {"Nd": 0.068, "Cu": 0.068, "O": 0.084}, "rms_displacement_along_one_axis_at_0_K_Å": {"Nd": 0.031, "Cu": 0.039, "O": 0.057}, "rms_displacement_by_axis_at_298_K_Å": {"Nd": {"c": 0.072, "perpendicular to c": 0.067}, "Cu": {"c": 0.081, "perpendicular to c": 0.061}, "O": {"c": 0.097, "perpendicular to c": 0.077}}}, "measured": ["Measured: highest zone-centre phonon 510 cm⁻¹ (single crystal, 300 K, infrared reflectance).", "Measured: highest zone-centre phonon 511 cm⁻¹ (tetragonal T' structure, single crystal, infrared reflectivity)."], "ground_state": {"method": "r²SCAN", "program": "our DFT code", "energy_above_hull_meV_per_atom": 0, "magnetic_order_without_4f_moments": "antiferromagnetic"}, "notes_on_the_results": {"notes": ["The zone's boundary is listed only where a wave doubles the cell. The softest mode there has 91% of its kinetic energy on Nd, and moves the atoms mostly perpendicular to c.", "The spectrum has no gap wider than 6 cm⁻¹.", "The forces are those of its calculated antiferromagnetic order at 0 K.", "The remaining notes are on the crystal's structure and ground state.", "Learned potentials relaxed some other structures of this formula and put them higher, and DFT didn't calculate them, so one may still be lower.", "Without a U, the gap in r²SCAN of a compound with moments on an open d shell can be several times too narrow."]}, "run_times": {"this_property": ["Our DFT code, r²SCAN single point, 36 runs (spin-polarised): from 25 s (14 atoms, 288 k-points) to 2.1 min (28 atoms, 144 k-points) on 16 vCPUs (AMD EPYC), summing to 50 min.", "Our DFT code, PBEsol+U single point, 6 runs (14 atoms, spin-polarised): from 9 s (36 k-points, light settings) to 29 s (256 k-points) on 4 vCPUs (AMD EPYC), summing to 98 s.", "Our DFT code, PBEsol+U search for the lowest filling of the orbitals, 2 runs (14 atoms, 3×3×3 k-mesh, spin-polarised, light settings): 8 to 11 s each on 4 vCPUs (AMD EPYC).", "Our DFT code, PBEsol+U relaxation (14 atoms, 120 k-points, spin-polarised, 6 steps): 28 s on 16 vCPUs (AMD EPYC).", "Our DFT code, PBEsol+U single point with band energies, 3 runs (14 atoms, 200 k-points, spin-polarised): from 10 s (bands at 33 k-points) to 17 s (bands at 128 k-points) on 16 vCPUs (AMD EPYC), summing to 38 s.", "Our DFT code, PBEsol+U DFPT permittivity and Born charges with their ground state (14 atoms, 200 k-points, 800-point k-mesh for the field's response in a reduced basis, spin-polarised): 4.6 min on 16 vCPUs (AMD EPYC).", "phonopy, phonon spectrum and thermal properties from given force constants (7 atoms): 2 s on 4 vCPUs (AMD EPYC).", "phonopy, phonon density of states from given force constants (7 atoms): 2 s on 4 vCPUs (AMD EPYC).", "phonopy, phonon dispersion from given force constants (7 atoms): 1 s on 4 vCPUs (AMD EPYC).", "Together these used 15 vCPU-hours."]}}